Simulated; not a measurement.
{"formula": "SrMgF4", "space_group": "P2_1", "property": "an insulator's quasiparticle gap, as photoemission measures it", "method": {"name": "G₀W₀, starting from the crystal as relaxed in r²SCAN", "program": "dft", "settings": {"start": "HSE06"}, "as_run": ["G₀W₀ from HSE06, by the DFT code, on the structure that r²SCAN relaxed in the DFT code, with the screening's full dependence on frequency and without spin–orbit coupling or phonons."], "by_quantity": ["band gap, least direct gap: G₀W₀ from HSE06"], "in_general": "One step of many-body perturbation theory corrects a starting functional's band edges for screened exchange and correlation. Excitons, phonons and spin–orbit coupling, which usually lower absorption edges, are left out. Started from r²SCAN it averaged 0.1 eV above 24 simple solids' measured gaps, and started from HSE06 0.3, scattering by 0.2. From r²SCAN, shallow filled d levels left gaps too narrow, by 1.4 eV in CuCl and 0.5 in ZnO, probably partly because our basis is incomplete. The DFT code calculates the quasiparticle levels. Our own scripts extrapolate them in plane waves and k-points, interpolate the corrections onto the crystal's denser bands, and for heavy atoms may estimate spin–orbit coupling from its effect in r²SCAN."}, "notes": ["G₀W₀ from HSE06, by the DFT code, on the structure that r²SCAN relaxed in the DFT code, with the screening's full dependence on frequency and without spin–orbit coupling or phonons."], "caution": "Some of these results are doubtful; see the notes after them.", "structure": {"cell": {"a": 7.473, "b": 16.888, "c": 7.801, "beta": 105}, "sites": [["Sr", "2a", 0.1576, 0, 0.1632], ["Sr", "2a", 0.1521, 0.67, 0.6604], ["Sr", "2a", 0.1681, 0.3349, 0.6652], ["Sr", "2a", 0.1821, 0.6799, 0.1679], ["Sr", "2a", 0.2151, 0.0187, 0.683], ["Sr", "2a", 0.2318, 0.3542, 0.1828], ["Mg", "2a", 0.3263, 0.8596, 0.4563], ["Mg", "2a", 0.3262, 0.8571, 0.9559], ["Mg", "2a", 0.3319, 0.1936, 0.9598], ["Mg", "2a", 0.3387, 0.1927, 0.4557], ["Mg", "2a", 0.3383, 0.5245, 0.4621], ["Mg", "2a", 0.3428, 0.5251, 0.9584], ["F", "2a", 0.0892, 0.9198, 0.8712], ["F", "2a", 0.0958, 0.5839, 0.3864], ["F", "2a", 0.0984, 0.9248, 0.4287], ["F", "2a", 0.1006, 0.2591, 0.9276], ["F", "2a", 0.113, 0.2598, 0.3744], ["F", "2a", 0.1118, 0.5888, 0.9134], ["F", "2a", 0.16, 0.7656, 0.4276], ["F", "2a", 0.171, 0.1002, 0.4007], ["F", "2a", 0.172, 0.4334, 0.9029], ["F", "2a", 0.177, 0.0989, 0.9388], ["F", "2a", 0.2124, 0.4256, 0.446], ["F", "2a", 0.2091, 0.756, 0.9098], ["F", "2a", 0.275, 0.1906, 0.6921], ["F", "2a", 0.2763, 0.859, 0.1942], ["F", "2a", 0.3372, 0.5467, 0.7099], ["F", "2a", 0.3495, 0.507, 0.2118], ["F", "2a", 0.3821, 0.8705, 0.7192], ["F", "2a", 0.3841, 0.2072, 0.2193], ["F", "2a", 0.4206, 0.9723, 0.4557], ["F", "2a", 0.4237, 0.9681, 0.0051], ["F", "2a", 0.4312, 0.3054, 0.9497], ["F", "2a", 0.4344, 0.634, 0.4464], ["F", "2a", 0.4515, 0.2982, 0.5249], ["F", "2a", 0.4521, 0.63, 0.0381]], "relaxed_in": "r²SCAN", "starting_structure": "a measured one from the Crystallography Open Database"}, "values": {"band_gap_by_G₀W₀_from_HSE06_in_eV": 12.12, "least_direct_gap_by_G₀W₀_from_HSE06_in_eV": 12.12, "excess_of_the_least_direct_gap_over_the_band_gap_by_G₀W₀_from_HSE06_in_eV": 0}, "notes_on_the_results": {"notes": ["Band gap by G₀W₀: 12.12 eV, direct, at Γ. Other k-points, in another valley or along a flat band, lie so near an edge in energy that whether the gap is direct is too close to tell. Taken at face value, the valence band is 0.03 eV lower at the zone-boundary point k = (0, 0, 0.5) than at Γ. Here k is in the reciprocal axes of the conventional cell.", "In HSE06, G₀W₀'s two edge states lie 9.09 eV apart. With bare exact exchange in place of HSE06's exchange and correlation they would lie 19.1 eV apart, so screening takes back 7.0 eV. The quasiparticles' weights Z are 0.84 at the top and 0.91 at the bottom.", "Convergence: 6 k-points, with the screening and the empty bands cut off at 100 eV, give an unconverged 11.32 eV. Extrapolating the mesh, from 3 and 6 points, changes that by −0.02 eV. Extrapolating the basis, by runs with harder PAW files and cutoffs of up to 260 eV on a coarser mesh, from r²SCAN, and by a remainder that is fitted to higher cutoffs in small cells, changes it by +0.82 eV. The numerical error is about ±0.16 eV, mostly from the basis.", "Spin–orbit coupling changes r²SCAN's gap by under 0.02 eV."], "on_the_method": {"caveats": ["The numerical error is about ±0.16 eV, mostly from the basis."], "uncertainty_of_the_calculation": {"band gap": "0.16 eV"}}}, "run_times": {"this_calculation": ["G₀W₀@HSE06 quasiparticle energies with their ground state, 2 runs (72 atoms, 2,447 bands, 100 eV screening cutoff): 2.2 min (3 k-points) and 6.7 min (6 k-points) on 60 vCPUs.", "G₀W₀@r²SCAN quasiparticle energies with their ground state, 2 runs (72 atoms, 2 k-points): 50 s (2,447 bands, 100 eV screening cutoff) and 87 s (2,611 bands, 105 eV screening cutoff) on 16 vCPUs (AMD EPYC).", "G₀W₀@r²SCAN quasiparticle energies with their ground state, 2 runs (72 atoms, 2 k-points): 5.1 min (4,864 bands, 165 eV screening cutoff) and 30 min (9,340 bands, 260 eV screening cutoff) on 60 vCPUs.", "r²SCAN single point with band energies (72 atoms, 12 k-points, bands at 3 k-points): 26 s on 16 vCPUs (AMD EPYC).", "r²SCAN+SOC single point with band energies (72 atoms, 12 k-points, with a search for the band edges over many further k-points): 4.3 min on 16 vCPUs (Intel Xeon).", "Together these used 45 vCPU-hours."]}}